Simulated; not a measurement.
{"formula": "ZrNBr", "space_group": "R-3m", "property": "self-trapping of a carrier as a small polaron", "of": {"carrier": "electron"}, "method": {"name": "r²SCAN+rVV10 supercell at one k-point, searched from several distortions in PBEsol, with the carrier's self-interaction avoided by taking its energy from an orbital of the distorted, neutral cell and its forces from a run with a twentieth of it", "program": "VASP 6.6.1, with our DFT code for the permittivities", "known_error": "In 34 cases in oxides and halides, of which only three were free holes, it agreed with measurement on whether a carrier traps itself."}, "notes": ["A starting distortion around a single atom was calculated for Zr, and for no other element.", "The remaining notes are on the crystal's structure and ground state.", "The gap in r²SCAN+rVV10 is typically 20 to 30% too narrow, by our tests."], "structure": {"cell": {"a": 3.641, "c": 29.342}, "sites": [["Zr", "6c", 0, 0, 0.1224], ["N", "6c", 0, 0, 0.1961], ["Br", "6c", 0, 0, 0.3884]], "relaxed_in": "r²SCAN+rVV10", "starting_structure": "a calculated one from the Materials Project"}, "values": {"trapping_energy_eV": 0.0}, "ground_state": {"method": "r²SCAN+rVV10", "program": "our DFT code", "energy_above_hull_meV_per_atom": 0, "magnetic_order": "none"}, "notes_on_the_results": {"notes": ["The supercell has 48 atoms, and its images lie 9.6 Å apart. In that cell, at one mean-value k-point, away from Γ, VASP relaxed two starting distortions with PBEsol, in which none bound the electron, and then the likeliest of them with r²SCAN+rVV10. In r²SCAN+rVV10, at that k-point, the undistorted cell's lowest empty orbital is 82% on Zr, 11% on N and 6% on Br, counting only what lies within spheres about the atoms, which would miss much of it if it is s-like.", "No self-trapped electron was found. From the likeliest starting structure it spread too far to count as localised in both functionals, even when the forces that it exerts on the atoms were artificially increased. So the trapping energy is given as 0. A large polaron, wider than the cell, isn't ruled out."]}, "run_times": {"this_property": ["Our DFT code, r²SCAN single point, 2 runs (6 atoms): 6 s (100 k-points) and 9 s (432 k-points) on 4 vCPUs (AMD EPYC).", "Our DFT code, r²SCAN single point with band energies, 2 runs (6 atoms, 100 k-points): 7 s (bands at 33 k-points) and 8 s (bands at 81 k-points) on 4 vCPUs (AMD EPYC).", "Our DFT code, r²SCAN DFPT Γ-point phonons, permittivity and Born charges with their ground state (6 atoms, 169 k-points, further k-points of its own for the field's response): 14 s on 16 vCPUs (AMD EPYC)."]}}